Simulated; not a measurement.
{"formula": "LaRhPdIn2", "space_group": "P4/nmm", "property": "electric field gradients and quadrupole couplings", "method": {"name": "r²SCAN", "program": "our DFT code", "known_error": "In our tests on 74 crystals, 83 quadrupole couplings of various elements lay typically 10% from the measured ones, and within 25% four times in five, though small ones can be far off."}, "notes": ["The gradients are for atoms at rest. Vzz is the tensor's principal value of largest size. A coupling is the size of eQVzz/h, for the isotope's tabulated quadrupole moment Q (Stone, IAEA, INDC(NDS)-0833, 2021). A site's number counts its element's sites in the structure's order.", "Spin–orbit coupling is left out, which can move the gradients at and beside In. In our tests it moved some heavy elements' by next to nothing, and Bi's in Bi₂Se₃ by over half.", "The gradient at Pd is what is left of large parts that cancel. In our repeats of gradients over 0.3 × 10²¹ V/m² that passed our other checks, our DFT code's and VASP's sizes differed by over a quarter at 3 of 36 sites of Pd and 12 of 55 of Pt."], "caution": "Some of these results are doubtful; see the notes after them.", "values": {"sites": {"La": {"Vzz_1e21_V_per_m2": 0.13, "asymmetry": 0.0, "isotope": "139La", "quadrupole_coupling_size_MHz": 0.668, "highest_NQR_line_MHz": 0.143}, "Pd": {"Vzz_1e21_V_per_m2": -1.12, "asymmetry": 0.0, "isotope": "105Pd", "quadrupole_coupling_size_MHz": 17.8, "highest_NQR_line_MHz": 5.34}, "Rh": {"Vzz_1e21_V_per_m2": 3.66, "asymmetry": 0.0}, "In1": {"Vzz_1e21_V_per_m2": -1.07, "asymmetry": 0.0, "Vzz_axis": "along c", "isotope": "115In", "quadrupole_coupling_size_MHz": 20.0, "highest_NQR_line_MHz": 3.33}, "In2": {"Vzz_1e21_V_per_m2": -4.93, "asymmetry": 0.0, "Vzz_axis": "along c (towards a neighbouring Pd)", "isotope": "115In", "quadrupole_coupling_size_MHz": 91.9, "highest_NQR_line_MHz": 15.3}}}, "structure": {"origin_choice": 2, "cell": {"a": 4.594, "c": 10.641}, "sites": [["La", "2c", 0.25, 0.25, 0.2292], ["Pd", "2c", 0.25, 0.25, 0.6326], ["Rh", "2a", 0.75, 0.25, 0], ["In", "2b", 0.75, 0.25, 0.5], ["In", "2c", 0.25, 0.25, 0.8777]], "relaxed_in": "r²SCAN", "starting_structure": "a guess, made by putting other elements into a known structure and scaling its cell"}, "ground_state": {"method": "r²SCAN", "program": "our DFT code", "energy_above_hull_meV_per_atom": 58, "magnetic_order": "none"}, "notes_on_the_results": {"notes": ["By Löwdin's projections, In1's p orbital along the axis of Vzz holds 0.75 electrons, and the two across it 0.70 each on average; In2's p orbital along the axis of Vzz holds 0.79 electrons, and the two across it 0.71 each on average. These counts move charge from anions to cations, so they compare only between sites with like neighbours, and to about 0.03 electron. In our tests an imbalance of under 0.2 electron followed the gradient poorly.", "At La, Pd and Rh, a coarser mesh of k-points may change the gradient by up to a quarter, or by 0.04 × 10²¹ V/m² where it is small."]}, "run_times": {"this_property": ["Our DFT code, r²SCAN single point with electric field gradients (10 atoms, 1,800 k-points): 32 s on 16 vCPUs (AMD EPYC).", "Our DFT code, r²SCAN single point with electric field gradients (10 atoms, 784 k-points): 22 s on 4 vCPUs (AMD EPYC).", "Our DFT code, r²SCAN single point (10 atoms, 384 k-points): 22 s on 4 vCPUs (AMD EPYC).", "Together these used 11 vCPU-minutes."]}}